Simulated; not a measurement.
{"title": "InCl₃(g) → InCl₂* + Cl*, at neighbouring atoms of two dimers in one row (bare Si and bare Si) on otherwise H-covered Si(001)-2×1", "sort": "dissociative adsorption", "process": "epitaxy on Si from the vapour, or its doping, pretreatment or contamination", "equation": "InCl₃(g) → InCl₂* + Cl*", "surface": "H-covered Si(001)-2×1: rows of dimers, eight to a cell. Each dangling bond bears H, except at the reacting site. The site is neighbouring atoms of two dimers in one row (Si and Si), which are bare. What it costs to uncover a site isn't counted. In the equation, * marks a group on the surface.", "molecules": ["indium trichloride"], "series": [{"series": "dissociative adsorption, as the reaction changes (crystal: Si; face: (001)-2×1; cover of the other sites: H; at neighbouring atoms of two dimers in one row (bare Si and bare Si))", "what_changes": "the reaction", "here": "InCl₃(g) → InCl₂* + Cl*"}, {"series": "dissociative adsorption, as the site changes (reaction: InCl₃(g) → InCl₂* + Cl*; crystal: Si; face: (001)-2×1; cover of the other sites: H)", "what_changes": "the site", "here": "at neighbouring atoms of two dimers in one row (bare Si and bare Si)"}], "method": {"slab": "The slab has 7 atomic layers, and was built at the bulk's r²SCAN+rVV10 lattice constants. Its lowest two layers are held, as is the underside's ending of H. The top's reconstruction and cover were chosen, and weren't tested against others. For this record DFT relaxed all but the 64 held atoms of the slab's 158 (Si₁₁₂H₄₆), in a periodic cell of 15.37 by 15.37 Å at 90° (2.36 nm²) that is 25 Å high.", "dft": "Plane-wave PAW DFT in our DFT code, with a cutoff of 510 eV (around which the plane waves fade out), the single k-point (0.25, 0.25), Gaussian smearing of 0.02 eV and a dipole correction. Each gas is one molecule in a box, at the same cutoff. Structures were converged on r²SCAN+rVV10's own forces, to 0.03 eV/Å unless a doubt says otherwise, by our optimiser, in which a learned potential only chooses the next point. Each energy is then a single point with a search for lower electronic states, magnetic ones included. The values in HSE06-D3(BJ), rev-vdW-DF2, RPBE and ωB97M-V are such single points on r²SCAN+rVV10's structures, and not those methods' own minima or saddles. RPBE has no dispersion term, so can put a state that dispersion binds, as it does a large adsorbed molecule, far too high.", "search": "Paths were searched with the potential PET-MAD (PET-MAD-S 1.6, learned from r²SCAN without spin), with D3(BJ) added. From 2 choices of reacting atoms it relaxed 80 poses with the bonds half made, tried to climb from 6 of them to saddles, and drove the bonds from 26 other starts, and found 26 paths, repeats included. One of the lowest paths was then tried in DFT. A lower path, or another reaction altogether, may exist. Any barrier between the gas and the path's start wasn't searched for in DFT.", "zero_point_terms": "They are harmonic, from the vibrations of 13 atoms at and around the reacting bonds, with all the others held. Each is for r²SCAN+rVV10's own states, and needn't suit a method whose value is between others."}, "known_errors": ["This sort of step missed our check against measurements. Against 3 measured activation energies of hydrides' and HCl's sticking on Si(001) and Ge(001), with zero-point terms added and the lowest of our mechanisms for each, r²SCAN+rVV10 was off by 0.33 eV on average (98% of their mean size), and too low in each. On the same structures the error was 0.26 eV (77%) in HSE06-D3(BJ), 0.21 eV (62%) in rev-vdW-DF2, 0.19 eV (57%) in RPBE. An apparent activation energy of sticking is only a rough measure of the saddle's energy from the gas.", "In 94 random steps of this kind, a second search with two to four times the tries found a path more than 0.1 eV lower, or one with no barrier, in 6, where barriers averaged 1.0 eV. Six slower ones hadn't ended, and neither search can find a mechanism that wasn't among its routes.", "On our structures, mostly of non-metals, VASP's single points repeated 133 of r²SCAN+rVV10's barriers to 0.008 eV on average (1% of their mean size), and 159 reaction energies to 0.012 eV (1%). A finer k-mesh moved such values by under 0.01 eV on average (under 1%), and by 0.17 eV at most.", "Energies are electronic ones, extrapolated to no smearing, with no zero-point, thermal or entropy terms and no spin–orbit coupling. They hold for this slab and coverage, and the slab's size wasn't varied for this case."], "reacting_bonds": {"site_and_mechanism": "InCl₂ goes to a surface Si atom and Cl to the other", "bonds_to_form": ["In159–Si15", "Cl160–Si11"], "bonds_to_break": ["In159–Cl160"]}, "outcome": "No saddle was found, and the barrier is unknown. The path's start and end are nearly one structure, at -3.25 eV from the reactants apart, and the way there wasn't calculated.", "values": [{"quantity": "barrier", "definition": "No saddle was found, in r²SCAN+rVV10. The other methods didn't test that.", "eV": null}, {"quantity": "reaction energy", "definition": "The energy of the path's end less that of the reactants apart. It's negative where the step releases energy. The product is the minimum in which this path ends, and may not be the lowest.", "eV": {"r²SCAN+rVV10": -3.25, "HSE06-D3(BJ)": -3.45, "rev-vdW-DF2": -3.22, "RPBE": -2.47, "ωB97M-V": -3.6}, "agreement": "The slab's 4 methods with dispersion agree on the sign, and span 0.38 eV, or 12% of r²SCAN+rVV10's value. RPBE, without dispersion, has the same sign as r²SCAN+rVV10.", "zero_point_term_to_add_eV": {"r²SCAN+rVV10": 0.04}}], "states": {"about": "All of these are r²SCAN+rVV10's, unless a key names another method. An atom's number is its place in the cell, and a bonded neighbour is any atom within about 1.3 times the sum of the covalent radii, which at a saddle can be a mere contact. Energies count from the surface before the step, with any arriving gas far away. Stiff vibrations are the harmonic ones above 1300 cm⁻¹, of the atoms around the reacting bonds alone. Bader's charges are left out where their basins were doubtful, and on a slab with covalent bonds between like atoms, where their signs can mislead. Löwdin's are on another scale, and are too positive by the electrons that their orbitals miss, as their mean shows. Atoms' moments are Hirshfeld's. A slab's gap and edges are those of the whole thin slab at its k-points, surface states and underside included, so they aren't the material's own. Those points omit Γ, so they can overstate even the slab's gap, and serve only to compare states. Where a molecule has no bound empty level, its LUMO is a state of its box. The dipole is the whole cell's, and is positive where its positive end is on top.", "in_order": [{"state": "the surface before the step", "is": "a minimum", "stiff_vibrations_per_cm": [2157, 2160], "bonded_neighbours_Å": {"Si11": "Si27 2.34, Si23 2.34, Si12 2.40", "Si15": "Si31 2.34, Si27 2.34, Si16 2.40"}, "loewdin_charges_e": {"Si11": 0.03, "Si15": 0.02, "mean of all atoms": 0.04}, "moments_muB": {"cell": 0.0, "Si15": -0.57, "Si11": 0.57}, "gap_eV": {"r²SCAN+rVV10": 1.24, "HSE06-D3(BJ)": 1.55}, "band_edges_from_the_vacuum_eV": {"r²SCAN+rVV10": {"highest_filled": -5.13, "lowest_empty": -3.89}, "HSE06-D3(BJ)": {"highest_filled": -5.3, "lowest_empty": -3.74}}, "dipole_e_Å": 0.19}, {"state": "the arriving gas", "is": "a molecule of InCl₃", "lengths_Å": {"In159–Cl160": 2.3}, "bonded_neighbours_Å": {"In159": "Cl162 2.30, Cl161 2.30, Cl160 2.30", "Cl160": "In159 2.30"}, "loewdin_charges_e": {"In159": 1.04, "Cl160": -0.29, "mean of all atoms": 0.04}, "homo_lumo_gap_eV": {"r²SCAN+rVV10": 4.79, "HSE06-D3(BJ)": 5.73}}, {"state": "the path's end", "is": "a minimum", "energy_eV": -3.25, "lengths_Å": {"In159–Si15": 2.56, "Cl160–Si11": 2.13, "In159–Cl160": 2.95}, "stiff_vibrations_per_cm": [2170, 2178], "bonded_neighbours_Å": {"Si11": "Cl160 2.13, Si27 2.34, Si23 2.36, Si12 2.41", "Si15": "Si27 2.35, Si31 2.37, Si16 2.41, In159 2.56", "In159": "Cl162 2.34, Cl161 2.35, Cl160 2.95, Si15 2.56", "Cl160": "Si11 2.13, In159 2.95"}, "loewdin_charges_e": {"Si11": 0.34, "Si15": -0.09, "In159": 0.69, "Cl160": -0.17, "mean of all atoms": 0.04}, "gap_eV": {"r²SCAN+rVV10": 1.96, "HSE06-D3(BJ)": 2.41}, "dipole_e_Å": -0.64}]}, "structures": {"about": "Positions in Å of the reacting groups and the atoms that hold them, with the vacuum along +z. The slab is periodic in its plane, so two bonded atoms may be printed a cell apart. The minima and saddles are r²SCAN+rVV10's.", "the path's end": "Si11 8.43 7.73 14.90; Si12 10.84 7.70 14.98; Si15 8.42 11.50 14.97; Si16 10.83 11.52 14.98; Si23 7.78 5.76 13.78; Si27 7.81 9.63 13.67; Si31 7.78 13.45 13.79; In159 7.73 10.86 17.35; Cl160 7.64 7.95 16.86; Cl161 9.42 10.68 18.98; Cl162 5.61 10.80 18.34"}, "run_times": ["relaxations with the learned potential PET-MAD and D3(BJ) (158 atoms): 51 s on 8 vCPUs (AMD EPYC).", "r²SCAN+rVV10 relaxation in our DFT code, with the learned potential PET-MAD choosing the steps, 6 runs (158 to 162 atoms): 43 to 257 s each on 16 vCPUs (AMD EPYC, Intel Xeon).", "r²SCAN+rVV10 single point in our DFT code, with a search for lower electronic states, 7 runs (158 to 162 atoms): 205 to 313 s each on 16 vCPUs (AMD EPYC, AMD EPYC 9755, Intel Xeon).", "search for the step's paths with the learned potential PET-MAD and D3(BJ) (162 atoms): 1,366 s on 16 vCPUs (AMD EPYC).", "r²SCAN+rVV10 relaxation of a molecule in our DFT code, with the learned potential PET-MAD choosing the steps (4 atoms): 26 s on 8 vCPUs (AMD EPYC).", "r²SCAN+rVV10 single point of a molecule in our DFT code, with a search for lower electronic states (4 atoms): 24 s on 8 vCPUs (AMD EPYC).", "r²SCAN+rVV10 search for saddles and their ends in our DFT code, with the learned potential PET-MAD choosing the steps (162 atoms): 844 s on 16 vCPUs (AMD EPYC).", "rev-vdW-DF2 single point of a molecule in our DFT code, with a search for lower electronic states (4 atoms): 22 s on 8 vCPUs (AMD EPYC).", "RPBE single point of a molecule in our DFT code, with a search for lower electronic states (4 atoms): 12 s on 8 vCPUs (AMD EPYC).", "HSE06-D3(BJ) single point of a molecule in our DFT code, with a search for lower electronic states (4 atoms): 26 s on 8 vCPUs (AMD EPYC).", "ωB97M-V single point of a molecule in our DFT code, with a search for lower electronic states (4 atoms): 160 s on 8 vCPUs (Intel Xeon).", "rev-vdW-DF2 single point in our DFT code, with a search for lower electronic states, 2 runs (158 to 162 atoms): 86 to 177 s each on 16 vCPUs (AMD EPYC).", "RPBE single point in our DFT code, with a search for lower electronic states, 2 runs (158 to 162 atoms): 68 to 117 s each on 16 vCPUs (AMD EPYC).", "HSE06-D3(BJ) single point in our DFT code, with a search for lower electronic states (158 atoms): 20 s on one H200.", "ωB97M-V single point in our DFT code, with a search for lower electronic states (158 atoms): 78 s on one H200.", "HSE06-D3(BJ) single point in our DFT code, with a search for lower electronic states (162 atoms): 26 s on one H100.", "ωB97M-V single point in our DFT code, with a search for lower electronic states (162 atoms): 78 s on one H100.", "r²SCAN+rVV10 force constants by finite differences in our DFT code, 2 runs (158 to 162 atoms): 1,889 to 2,165 s each on 16 vCPUs (AMD EPYC, Intel Xeon).", "r²SCAN+rVV10 force constants by finite differences in our DFT code (4 atoms): 139 s on 8 vCPUs (Intel Xeon).", "search for the lowest product with the learned potential PET-MAD and D3(BJ) (162 atoms): 320 s on 16 vCPUs (AMD EPYC)."]}